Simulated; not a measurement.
{"formula": "CsLaCuO3", "space_group": "C2/m", "property": "band gap", "method": {"name": "HSE06, without phonons or spin–orbit coupling", "program": "dft", "known_error": "In our tests on nine magnetic oxides of copper, HSE06's gap was always wider than the measured one, by 1.4 eV on average."}, "notes": ["Whether the gap is direct is judged in the zone of the magnetic cell, which is twice as large as the crystal's primitive cell and folds its bands.", "Excitations within a partly filled d shell can absorb light far below this gap.", "The remaining notes are on the crystal's structure and ground state.", "r²SCAN binds monovalent Cu in oxides too weakly against divalent Cu and the metal, by about 0.1 eV for each Cu atom in our test against measurement. So it makes Cu₂O unstable against CuO and Cu, though the real one is stable.", "r²SCAN can choose the wrong magnetic order, or give one to a crystal that really has none."], "values": {"band_gap_eV": 3.04, "gap_type": "indirect", "least_direct_gap_eV": 3.33, "sizes_of_the_largest_moments_within_atomic_spheres_μB": {"Cu": 0.63}}, "structure": {"cell": {"a": 13.373, "b": 3.981, "c": 8.092, "beta": 104.41}, "sites": [["Cs", "4i", 0.1413, 0, 0.0634], ["La", "4i", 0.1489, 0, 0.5759], ["Cu", "4i", 0.4889, 0, 0.6925], ["O", "4i", 0.0104, 0, 0.3165], ["O", "4i", 0.3383, 0, 0.6208], ["O", "4i", 0.3633, 0, 0.2483]], "relaxed_in": "r²SCAN", "starting_structure": "a calculated one from the Alexandria database"}, "ground_state": {"method": "r²SCAN", "program": "dft", "energy_above_hull_meV_per_atom": 16, "band_gap_eV": 1.12, "magnetic_order": "antiferromagnetic"}, "run_times": {"this_property": ["HSE06 single point with band energies (24 atoms, 3×3×3 k-mesh, bands at 9 k-points, spin-polarised): 2.9 min on 16 vCPUs (Intel Xeon)."]}}